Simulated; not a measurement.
{"formula": "CuNb3O8", "space_group": "P2_1/c", "property": "point defect", "of": {"defect": "W on Nb's site", "site": ["Nb", "4e", 0.2478, 0.7494, 0.4242]}, "method": {"name": "DD-RSH-CAM supercell at one k-point, with the atoms held where r²SCAN left them after a search in PBEsol, and corrected for its size", "program": "VASP 6.6.1, with our DFT code for the band gap and the permittivities, and pydefect 0.10.1 for the correction", "known_error": "Seventeen donors' levels were 0.19 eV from measured ones on average, but the six deeper than 0.1 eV were 0.4 off and the worst 1.7."}, "notes": ["Charges from +1 to −1 were calculated, in a supercell of 96 atoms whose images lie 9.1 Å apart. There, at one mean-value k-point, away from Γ, VASP relaxed twelve defect structures with PBEsol, and then, with r²SCAN, the best at each charge that the defect held. A relaxation stops, often at its first step in the second functional, once it is predicted to gain under 4 meV more in the first or 8 meV in the second, and that gain is counted. One that runs out of steps may have up to 50 meV left. The size correction (after Kumagai and Oba) uses a static permittivity of 28 to 54 by axis. Of three sites it is on the one that is lowest at a charge of +1, by 0.07 and 0.18 eV in PBEsol. Its other charges were started only there, and on another site its levels may differ.", "The remaining notes are on the crystal's structure and ground state.", "r²SCAN binds monovalent Cu in oxides too weakly against divalent Cu and the metal, by about 0.1 eV for each Cu atom in our test against measurement. So it makes Cu₂O unstable against CuO and Cu, though the real one is stable.", "r²SCAN puts Cu's and Ag's filled d levels too high, so such a compound's gap is typically 0.8 to 1.5 eV too narrow, and can close."], "caution": "Some of these results are doubtful; see the notes after them.", "values": {}, "structure": {"cell": {"a": 7.523, "b": 5.047, "c": 15.314, "beta": 107.35}, "sites": [["Cu", "4e", 0.2409, 0.244, 0.0801], ["Nb", "4e", 0.0164, 0.7448, 0.1645], ["Nb", "4e", 0.2478, 0.7494, 0.4242], ["Nb", "4e", 0.4911, 0.2378, 0.3324], ["O", "4e", 0.0032, 0.0692, 0.0987], ["O", "4e", 0.0849, 0.581, 0.7844], ["O", "4e", 0.1475, 0.0734, 0.4527], ["O", "4e", 0.2349, 0.6025, 0.1549], ["O", "4e", 0.2782, 0.0781, 0.8452], ["O", "4e", 0.3507, 0.6028, 0.5387], ["O", "4e", 0.416, 0.0724, 0.2182], ["O", "4e", 0.4585, 0.5737, 0.8995]], "relaxed_in": "r²SCAN", "starting_structure": "a calculated one from the Materials Project"}, "ground_state": {"method": "r²SCAN", "program": "our DFT code", "energy_above_hull_meV_per_atom": 18, "magnetic_order": "none"}, "notes_on_the_results": {"notes": ["VASP then ran DD-RSH-CAM on four of the defect's structures and on the perfect cell, with the atoms held. Those are the states that were stable in r²SCAN or might become so, with any other spin that lay lowest in PBEsol but that neither of the two could hold, and the hybrid hasn't tested any other charge. The valence-band top is the perfect cell's highest level, moved by r²SCAN's step from its k-point to the true top, and the gap of 2.5 eV is DD-RSH-CAM's by our DFT code. DD-RSH-CAM's share of exact exchange falls from 100% at short range to 12% at long range, which is the inverse of the crystal's electronic permittivity, and is half way between at 0.4 Å. Where a band edge is made of d levels whose shell isn't full, DD-RSH-CAM's gap can be far too wide: by 1 to 3 eV in the monoxides from MnO to NiO (Liu et al., 2020, J. Phys.: Condens. Matter 32, 015502). In our tests it is 0.7 eV too wide in TiO₂, whose shell is empty, and in LiCoO₂, whose cobalt has no moment, it is 6.5 eV where HSE06 gives 4.2. In our tests DD-RSH-CAM gives Cu₂O its measured gap, but makes those of CuCl, CuBr and CuI 0.5 to 0.8 eV too wide.", "Its levels in DD-RSH-CAM aren't settled, since at a charge of −1 a carrier has a wide orbital, which in so small a cell gains up to 0.2 eV too much by exchange with itself.", "Counting from the valence-band top, the study from r²SCAN's energies, in HSE06's gap of 1.8 eV, has (+1/0) at 1.39 eV. That puts (+1/0) 0.39 eV below HSE06's conduction-band bottom.", "These further numbers aren't settled. By DD-RSH-CAM's own states, at +1, 0 and −1, (+1/0) lies 0.83 eV below the conduction-band bottom, and (0/−1) lies 0.24 eV below the conduction-band bottom. The energy of so spread an electron depends on the cell. At its one k-point, the perfect crystal's lowest empty level lies 0.00 eV above the conduction-band bottom, and the electron gains up to 0.20 eV by exchange with itself."]}, "run_times": {"this_property": ["Our DFT code, r²SCAN DFPT permittivity and Born charges with their ground state (48 atoms, 48 k-points, further k-points of its own for the field's response): 6.0 min on 16 vCPUs (Intel Xeon).", "Our DFT code, RPA@r²SCAN dielectric matrix at one q-point with its ground state (48 atoms, 2 k-points, 2,315 empty bands, 100 eV screening cutoff): 96 s on 16 vCPUs (AMD EPYC).", "Our DFT code, DD-RSH-CAM single point (48 atoms, 32 k-points): 5.3 min on 32 vCPUs (AMD EPYC).", "Our DFT code, DD-RSH-CAM's screened stand-in single point with band energies (48 atoms, 32 k-points, bands at 2 k-points): 11 min on 32 vCPUs (Intel Xeon).", "Our DFT code, r²SCAN single point (48 atoms, 18 k-points): 26 s on 4 vCPUs (AMD EPYC).", "Our DFT code, HSE06 single point with band energies (48 atoms, 32 k-points, bands at 2 k-points): 9.2 min on 32 vCPUs (AMD EPYC).", "Our DFT code, r²SCAN single point with band energies (48 atoms, 36 k-points, bands at 4 k-points): 18 s on 16 vCPUs (AMD EPYC).", "Our DFT code, r²SCAN DFPT Γ-point phonons, permittivity and Born charges with their ground state (48 atoms, 48 k-points, further k-points of its own for the field's response): 11 min on 16 vCPUs (AMD EPYC).", "pydefect, finite-size charge corrections, 24 runs: 2 to 6 s each on 4 vCPUs, summing to 68 s.", "Its runs, timed or not, include those on the perfect crystal, and the semilocal search for the defect's structures."]}}